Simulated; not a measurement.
{"formula": "Sr1.833Ba0.167Ti6O13", "space_group": "C2/m", "property": "random alloy", "of": {"alloy": "(Sr1-xBax)2Ti6O13", "x": 0.083}, "method": {"name": "r²SCAN+U (U = 1.4 eV on Ti) on a special quasirandom cell of 126 atoms, at 0 K and without the entropy of mixing; the gap is HSE06's without spin–orbit coupling, from that cell's highest filled level to its lowest empty one", "program": "The DFT code, and icet 4.0 for the arrangement", "known_error": "We have no test on such magnets, and in our tests on 44 magnetic insulators of 3d metals HSE06 missed the measured gap by 0.7 eV on average."}, "notes": ["The gap is that of one small arrangement, whose outermost levels may lie on a few atoms, so it can differ in a larger cell.", "In our tests two codes' mixing energies differed by up to 1.3 meV per atom, which here would be 0.18 eV in the interaction parameter.", "HSE06 can hold up the moments of an open d shell, and open a false gap in a compound that is really a metal, or make a real gap far too wide.", "r²SCAN+U can choose the wrong magnetic order for an end member, or give one to a crystal that really has none.", "The cell holds a single Ba atom, so it shows an isolated impurity and no clusters.", "The formation energy is relative to fcc Sr (ferromagnetic in r²SCAN, unlike the real metal; the moments lower that metal by about 8 meV per Sr atom), bcc Ba, Ti's fitted energy and O₂'s fitted energy.", "The TiO₂ on the hull lies 8 meV per atom below its usual form, which is in space group P4_2/mnm (COD 9001681)."], "caution": "Some of these results are doubtful; see the notes after them.", "values": {"band_gap_eV": 1.39, "mixing_energy_meV_per_atom": 0.2, "interaction_parameter_eV_per_shared_site": 0.03, "formation_energy_eV_per_atom": -3.33, "net_spin_moment_μB_per_atom": 0.0, "mean_sizes_of_spin_moments_in_atomic_spheres_μB": {"Ti": 0.16}, "density_g_per_cm3": 4.32, "volume_Å3_per_atom": 12.43, "volume_above_vegards_law_percent": 0.0}, "structure": {"cell": {"a": 14.854, "b": 3.899, "c": 9.108, "beta": 98.35}, "sites": [[{"Sr": 0.917, "Ba": 0.083}, "4i", 0.4511, 0, 0.2216], ["Ti", "4i", 0.1209, 0, 0.0983], ["Ti", "4i", 0.1647, 0, 0.4435], ["Ti", "4i", 0.2449, 0, 0.775], ["O", "2a", 0, 0, 0], ["O", "4i", 0.0653, 0, 0.2998], ["O", "4i", 0.1253, 0, 0.6205], ["O", "4i", 0.1659, 0, 0.9157], ["O", "4i", 0.2362, 0, 0.249], ["O", "4i", 0.3005, 0, 0.5693], ["O", "4i", 0.3759, 0, 0.8866]], "relaxed_in": "r²SCAN+U", "starting_structure": "one between the relaxed Sr2Ti6O13 and Ba2Ti6O13, both begun in the structure of Sr2Ti6O13, which is a measured one from the Crystallography Open Database"}, "ground_state": {"method": "r²SCAN+U", "program": "dft", "energy_above_hull_meV_per_atom": 18}, "notes_on_the_results": {"notes": ["Among measured and predicted phases the hull is of SrTiO3 (I4/mcm), Ti3O5 (Cmc2_1), BaTi7O14 (P-1) and TiO2 (I4_1/amd), and lies 18 meV per atom below the end members in this structure, from which the mixing energy is taken.", "The cell's spins were started in the antiferromagnetic order that was found for Sr2Ti6O13. No other start was tried, so a lower state may exist, and a real alloy's spins may be disordered. The mixing energy is taken from each end member's own lowest state, which for Ba2Ti6O13 is antiferromagnetic.", "A U can give moments to a compound with one d electron that really has none, as it does the metal SrVO₃, and VO₂, whose ions really pair. An end member here has similarly small moments, so the alloy's values may share that doubt.", "The structure is the supercell's average, in Sr2Ti6O13's symmetry, and the atoms lie up to 0.09 Å from its sites. A learned potential took the relaxation's first steps, and DFT finished it.", "The Ti₃O₅ on the hull lies 24 meV per atom below a measured form, which is in space group C2/m (COD 2310725)."]}, "run_times": {"this_property": ["The learned potential PET-MAD, first guess at the structure, which DFT may not use, 2 runs (21 atoms): 12 to 14 s each on 4 vCPUs (AMD EPYC).", "r²SCAN+U single point, 4 runs (21 atoms, spin-polarised): from 26 s (36 k-points) to 48 s (48 k-points) on 4 vCPUs (Intel Xeon), summing to 2.4 min.", "r²SCAN+U single point, 17 runs: from 7 s (21 atoms, 120 k-points, light settings) to 47 s (42 atoms, 80 k-points, spin-polarised) on 16 vCPUs (AMD EPYC), summing to 7.4 min.", "r²SCAN+U search for the lowest filling of the orbitals, 3 runs (21 atoms, 10 k-points, spin-polarised, light settings): 31 s to 2.4 min each on 4 vCPUs (AMD EPYC), summing to 5.1 min.", "r²SCAN+U relaxation, 3 runs (spin-polarised): from 19 s (21 atoms, 60 k-points, 6 steps) to 1.7 min (42 atoms, 48 k-points, 7 steps) on 16 vCPUs (AMD EPYC), summing to 2.8 min.", "r²SCAN+U single point, 2 runs (21 atoms, 120 k-points, spin-polarised, light settings): 21 to 99 s each on 16 vCPUs (AMD EPYC).", "r²SCAN+U single point with band energies, 2 runs (42 atoms, 80 k-points, spin-polarised): 97 s (bands at 52 k-points) and 2.6 min (bands at 153 k-points) on 16 vCPUs (AMD EPYC).", "r²SCAN+U single point, 2 runs (21 atoms, 36 k-points, spin-polarised): 21 to 23 s each on 4 vCPUs (AMD EPYC).", "r²SCAN+U single point, 22 runs: from 8 s (21 atoms, 108 k-points, light settings) to 6.1 min (126 atoms, 36 k-points, spin-polarised) on 16 vCPUs (AMD EPYC), summing to 17 min.", "r²SCAN+U relaxation, 4 runs: from 25 s (21 atoms, 144 k-points, 10 steps) to 7.0 min (126 atoms, 18 k-points, spin-polarised, 4 steps) on 16 vCPUs (AMD EPYC), summing to 9.9 min.", "r²SCAN+U single point with band energies, 6 runs (spin-polarised): from 46 s (42 atoms, 72 k-points, bands at 15 k-points) to 23 min (126 atoms, 36 k-points, bands at 79 k-points) on 16 vCPUs (AMD EPYC), summing to 59 min.", "The learned potential PET-OMat, relaxations of the shaken end members, with the choice of their supercell (126 atoms): 55 s on 4 vCPUs (AMD EPYC).", "icet and the learned potential PET-OMat, search for a special quasirandom structure, and its relaxation to start DFT from (126 atoms): 56 s on 4 vCPUs (AMD EPYC).", "r²SCAN+U relaxation, unconverged (126 atoms, 18 k-points, spin-polarised, 6 steps): 12 min on 16 vCPUs (AMD EPYC).", "HSE06 single point with band energies (126 atoms, 4 k-points, bands at 3 k-points, spin-polarised): 7.8 min on 32 vCPUs (AMD EPYC).", "Together these used 35 vCPU-hours.", "Its runs, timed or not, include those on its pure end members."]}}